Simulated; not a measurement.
{"formula": "Ag5(PO4)F2", "space_group": "Amm2", "property": "Seebeck coefficient against doping and temperature", "of": {"carriers": "electrons"}, "method": {"name": "Boltzmann equation at a constant relaxation time, on HSE06's bands with spin–orbit coupling, as our own script fitted them to its levels and r²SCAN's", "program": "The DFT code and BoltzTraP2 26.3.1", "known_error": "In our tests on 16 doped crystals with gaps under 1 eV in r²SCAN, it missed 66 measured coefficients by 20 μV/K in the median, and nine in ten by under 70."}, "notes": ["BoltzTraP2 interpolated the bands from 292 k-points that symmetry leaves distinct, and misses further points near the edges by about 1 meV.", "Each mass is that of one parabolic band with as many electrons and the same conductivity or Seebeck coefficient.", "The values without an axis are for grains of all orientations side by side.", "While one sign of carrier conducts, the coefficient depends on how the relaxation time changes with energy, and not on its length. The second set of values has scattering in proportion to the density of states, which in doped crystals missed measurements by more, nearly always falling short, and sometimes had the wrong sign.", "The highest power factor is sought among the dopings of 10¹⁷ to 10²¹ per cm³ that give the coefficient the carriers' own sign, and leave the Fermi level within 0.5 eV of the gap.", "Doping only moves the Fermi level in the static crystal's bands, which is crude at 10²¹ per cm³. Phonon drag and polarons are left out, and whether the crystal can be so doped or so heated isn't calculated.", "The remaining notes are on the crystal's structure and ground state.", "r²SCAN puts Cu's and Ag's filled d levels too high, so such a compound's gap is typically 0.8 to 1.5 eV too narrow, and can close."], "caution": "Some of these results are doubtful; see the notes after them.", "structure": {"cell": {"a": 6.813, "b": 8.849, "c": 5.519}, "sites": [["Ag", "2a", 0, 0, 0], ["Ag", "8f", 0.2594, 0.1649, 0.3934], ["P", "2b", 0.5, 0, 0.8863], ["O", "4c", 0.3182, 0, 0.0546], ["O", "4e", 0.5, 0.1438, 0.7273], ["F", "4d", 0, 0.1886, 0.6669]], "relaxed_in": "r²SCAN", "starting_structure": "a calculated one, made by putting other elements into a structure from the Materials Project or the Crystallography Open Database and relaxing it with the learned potential PET-OMat"}, "values": {"net_doping_per_cm3": [1e+18, 1e+19, 1e+20, 1e+21], "seebeck_coefficient_microvolt_per_K": {"300 K": [-393, -203, -63, null], "600 K": [-482, -287, -116, null], "900 K": [-536, -339, -157, null]}, "seebeck_coefficient_with_scattering_by_density_of_states_microvolt_per_K": {"300 K": [-343, -161, -40, null], "600 K": [-434, -241, -81, null], "900 K": [-487, -291, -116, null]}, "seebeck_coefficient_by_axis_microvolt_per_K": {"a": {"300 K": [-392, -202, -63, null], "600 K": [-482, -287, -116, null], "900 K": [-535, -339, -157, null]}, "b": {"300 K": [-393, -203, -63, null], "600 K": [-483, -288, -116, null], "900 K": [-536, -340, -158, null]}, "c": {"300 K": [-394, -204, -63, null], "600 K": [-483, -288, -117, null], "900 K": [-537, -340, -158, null]}}, "conductivity_over_relaxation_time_1e18_per_ohm_m_s": {"300 K": [0.062, 0.62, 5.9, null], "600 K": [0.061, 0.6, 5.9, null], "900 K": [0.059, 0.59, 5.8, null]}, "conductivity_over_relaxation_time_by_axis_1e18_per_ohm_m_s": {"a": {"300 K": [0.079, 0.78, 7.4, null], "600 K": [0.076, 0.76, 7.3, null], "900 K": [0.074, 0.74, 7.2, null]}, "b": {"300 K": [0.049, 0.48, 4.7, null], "600 K": [0.048, 0.47, 4.6, null], "900 K": [0.047, 0.46, 4.5, null]}, "c": {"300 K": [0.059, 0.59, 5.7, null], "600 K": [0.058, 0.58, 5.6, null], "900 K": [0.057, 0.57, 5.5, null]}}, "undoped_seebeck_coefficient_microvolt_per_K": {"900 K": -465}, "undoped_seebeck_coefficient_with_scattering_by_density_of_states_microvolt_per_K": {"900 K": -814}, "undoped_seebeck_coefficient_by_axis_microvolt_per_K": {"a": {"900 K": -243}, "b": {"900 K": -780}, "c": {"900 K": -597}}, "undoped_conductivity_over_relaxation_time_1e18_per_ohm_m_s": {"900 K": 0.0012}, "undoped_conductivity_over_relaxation_time_by_axis_1e18_per_ohm_m_s": {"a": {"900 K": 0.0017}, "b": {"900 K": 0.00076}, "c": {"900 K": 0.001}}, "undoped_carriers_of_each_sign_per_cm3": {"900 K": 1.6e+16}, "fermi_level_above_the_conduction_band_bottom_eV": {"300 K": [-0.05, 0.02, 0.17, null], "600 K": [-0.16, -0.03, 0.15, null], "900 K": [-0.29, -0.1, 0.13, null]}, "conductivity_mass_in_electron_masses": {"300 K": [0.45, 0.46, 0.47, null], "600 K": [0.47, 0.47, 0.48, null], "900 K": [0.48, 0.48, 0.49, null]}, "seebeck_mass_in_electron_masses": {"300 K": [0.46, 0.46, 0.46, null], "600 K": [0.46, 0.46, 0.47, null], "900 K": [0.46, 0.46, 0.47, null]}, "highest_power_factor_over_relaxation_time_1e10_W_per_m_K2_s": {"300 K": 2.9, "600 K": 8.0, "900 K": 14}, "doping_at_that_power_factor_per_cm3": {"300 K": 3e+19, "600 K": 8e+19, "900 K": 1e+20}, "seebeck_coefficient_at_that_power_factor_microvolt_per_K": {"300 K": -131, "600 K": -130, "900 K": -132}, "gap_of_these_bands_eV": 1.47}, "ground_state": {"method": "r²SCAN", "program": "dft", "energy_above_hull_meV_per_atom": 22, "magnetic_order": "none"}, "notes_on_the_results": {"notes": ["The bands are r²SCAN's, corrected by a fit to HSE06's own levels at 40 k-points. Near the edges the fit misses a point that is left out of it by about 3 meV, on average.", "The bands have a gap of 1.47 eV, against a gap of 0.37 eV in r²SCAN with spin–orbit coupling.", "Within 0.3 eV of their bottom, the conduction bands have minima at Γ (one valley).", "The undoped values hang on the gap, and the coefficient above all on the assumption that electrons and holes have the same relaxation time. At 900 K they hold only for a perfect crystal, since a real one's defects can outnumber so few carriers. At 900 K the coefficient can be tens of μV/K off, since the sums count no state over 18 kT from the Fermi level. At 300 and 600 K the gap is too wide for the sums to give them.", "A null Seebeck coefficient at one doping is where the Fermi level would lie over 0.5 eV beyond the gap, which wasn't calculated.", "The remaining notes are on the crystal's structure and ground state.", "The crystal's relaxation moved far from the starting structure."]}, "run_times": {"this_property": ["r²SCAN+SOC single point with band energies, 7 runs (12 atoms, 128 k-points): from 13 s (bands at 10 k-points) to 42 s (bands at 71 k-points) on 16 vCPUs, summing to 3.0 min.", "Gaussian-process model of a hybrid's correction to the bands, 3 runs: 2 s each on 4 vCPUs (Intel Xeon), summing to 6 s.", "HSE06+SOC single point with band energies, 2 runs (12 atoms, 24 k-points, light settings): 91 s (bands at 12 k-points) and 2.5 min (bands at 18 k-points) on 16 vCPUs.", "BoltzTraP2, band interpolation and Boltzmann transport (12 atoms, 14 bands, 292 irreducible k-points): 7 s on 4 vCPUs (Intel Xeon).", "BoltzTraP2, band interpolation and search for valleys (12 atoms, 14 bands, 292 irreducible k-points): 2 s on 4 vCPUs (Intel Xeon).", "Together these used 1.9 vCPU-hours."]}}